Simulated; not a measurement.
{"formula": "Cs4SiTe4", "space_group": "P-43n", "property": "lattice thermal conductivity", "of": {"temperature_K": 300}, "method": {"name": "the phonons' Boltzmann equation with three-phonon, four-phonon and isotope scattering, and wave-like tunnelling between branches, on forces from r²SCAN+rVV10", "program": "The DFT code, phono3py 4.13 and FourPhonon 1.3, with our own scripts for the force constants", "known_error": "In our test of r²SCAN near 300 K on 7 crystals with such strongly damped phonons, it was typically a factor of 1.4 from the measured value, and mostly too low."}, "notes": ["The conductivity is a mean over directions, for the perfect lattice as it is at 0 K, whether or not that survives to this temperature.", "The force constants were fitted to the forces in 20 randomly displaced supercells, with Born charges found by perturbation theory with r²SCAN.", "The strongest bonds set the cubic forces' share, which says little of a loosely held atom.", "The carriers' medians are weighted by the heat that each mode carries, and that of the free path needn't be the product of the other two. These medians follow whichever modes still carry the heat, so more scattering can raise them.", "Branches are counted from the lowest at each wavevector.", "The phonons' mesh has 125 wavevectors, and a listed mode's share of the heat is that of all its equivalent wavevectors together. The modes nearest Γ also stand for the longer waves that the mesh misses, so their shares, and those of the lowest frequencies, depend on the mesh.", "Tunnelling between branches is in the conductivity, and is left out of the shares of the heat and of the medians.", "An element's sites are numbered in the order in which the structure lists them.", "Wavevectors q are in the reciprocal axes of the conventional cell.", "The values leave out spin–orbit coupling.", "The remaining notes are on the crystal's structure and ground state.", "The gap in r²SCAN+rVV10 is typically 20 to 30% too narrow, by our tests.", "With spin–orbit coupling a gap in r²SCAN+rVV10 is usually too narrow, so it needn't be nearer the real one than the gap without."], "caution": "Some of these results are doubtful; see the notes after them.", "values": {"conductivity_W_per_m_K": 0.39, "isotopically_pure_conductivity_W_per_m_K": 0.39, "conductivity_in_100_nm_grains_W_per_m_K": 0.34, "frequency_below_which_heat_is_carried_in_100_nm_grains_cm-1": {"50%": 16, "90%": 35}, "percent_of_heat_by_the_lowest_three_branches_in_100_nm_grains": 46, "lattice_thermal_diffusivity_mm2_per_s": 0.46, "isochoric_heat_capacity_MJ_per_m3_K": 0.85, "heat_carriers": {"median_free_path_nm": 16, "median_speed_km_per_s": 1.2, "median_lifetime_ps": 11, "percent_of_heat_capacity_that_carries_half_the_heat": 0.76}, "frequency_below_which_heat_is_carried_cm-1": {"50%": 14, "90%": 34}, "percent_of_heat_by_frequency_cm-1": {"0 to 5": 8, "5 to 10": 12, "10 to 15": 34, "15 to 20": 15, "20 to 25": 12, "25 to 30": 6, "30 to 35": 4, "35 to 40": 3, "40 to 45": 2, "over 45": 3}, "percent_of_heat_by_branch": {"1": 20, "2": 15, "3": 18, "4": 10, "5": 3, "6": 2, "7 to 216": 31}, "modes_that_carry_the_most_heat": [{"branch": 3, "at": "q = (1/5, 0, 0)", "equivalent_wavevectors": 6, "frequency_cm-1": 12, "speed_km_per_s": 2.6, "lifetime_ps": 24, "percent_of_heat": 7.3}, {"branch": 4, "at": "q = (1/5, 1/5, 0)", "equivalent_wavevectors": 12, "frequency_cm-1": 14, "speed_km_per_s": 2.1, "lifetime_ps": 19, "percent_of_heat": 6.7}, {"branch": 3, "at": "q = (2/5, 1/5, 0)", "equivalent_wavevectors": 24, "frequency_cm-1": 13, "speed_km_per_s": 1.8, "lifetime_ps": 13, "percent_of_heat": 5.2}, {"branch": 1, "at": "q = (1/5, 1/5, 0)", "equivalent_wavevectors": 12, "frequency_cm-1": 5, "speed_km_per_s": 0.86, "lifetime_ps": 72, "percent_of_heat": 4.2}, {"branch": 1, "at": "q = (1/5, 0, 0)", "equivalent_wavevectors": 6, "frequency_cm-1": 4, "speed_km_per_s": 0.82, "lifetime_ps": 130, "percent_of_heat": 4.0}, {"branch": 2, "at": "q = (1/5, 0, 0)", "equivalent_wavevectors": 6, "frequency_cm-1": 4, "speed_km_per_s": 0.82, "lifetime_ps": 130, "percent_of_heat": 4.0}, {"branch": 2, "at": "q = (1/5, 1/5, 0)", "equivalent_wavevectors": 12, "frequency_cm-1": 10, "speed_km_per_s": 1.6, "lifetime_ps": 21, "percent_of_heat": 4.0}, {"branch": 1, "at": "q = (2/5, 2/5, 1/5)", "equivalent_wavevectors": 24, "frequency_cm-1": 14, "speed_km_per_s": 1.5, "lifetime_ps": 10, "percent_of_heat": 2.7}], "heat_capacity_weighted_anharmonic_linewidth_percent_of_frequency": 4.8, "cubic_forces_at_classical_thermal_displacements_percent_of_harmonic": 25, "four_phonon_percent_of_heat_carrying_phonons_scattering": 7, "tunnelling_percent_of_conductivity": 41}, "structure": {"cell": {"a": 15.066}, "sites": [["Cs", "8e", 0.1505, 0.1505, 0.1505], ["Cs", "24i", 0.0874, 0.3496, 0.8654], ["Si", "2a", 0, 0, 0], ["Si", "6c", 0.25, 0.5, 0], ["Te", "8e", 0.4033, 0.4033, 0.4033], ["Te", "24i", 0.0937, 0.3417, 0.6051]], "relaxed_in": "r²SCAN+rVV10", "starting_structure": "a measured one from the Crystallography Open Database"}, "ground_state": {"method": "r²SCAN+rVV10", "program": "dft", "energy_above_hull_meV_per_atom": 0, "magnetic_order": "none"}, "notes_on_the_results": {"notes": ["The conductivity would be 4% higher without four-phonon scattering, and unchanged in the relaxation-time approximation.", "Our own correction for the longest sound waves, which phono3py's mesh samples poorly, gives 8% of the conductivity.", "The grains' walls are taken to scatter every phonon. The conductivity in grains includes 0.16 W/(m K) of tunnelling, which was calculated again with the walls' scattering added to the modes' widths.", "Tunnelling isn't calculated again for the mean values without four-phonon scattering and with one isotope of each element, but is held at 0.16 W/(m K).", "By the fitted force constants, the lowest optical mode at Γ is 13 cm⁻¹, with 52% of its kinetic energy on Te (48% on Te2) and 46% on Cs (44% on Cs2); and the lowest mode of the waves that double the cell, at X, is 9 cm⁻¹, moving the atoms mostly across the wavevector, with 49% of its kinetic energy on Te (40% on Te2) and 49% on Cs (39% on Cs2). Under 40 cm⁻¹ the fit can be off by tens of cm⁻¹, and can hide a weak instability. A mode can be low because its atoms are heavy, so these shares needn't show which atom is held most loosely.", "At 300 K its phonons are strongly damped. Heat then also shifts their frequencies, which is left out, and can change the value by a third or more.", "A separate calculation of its harmonic spectrum, by frozen waves, found no imaginary mode at its own wavevectors.", "The remaining notes are on the crystal's structure and ground state.", "The ground state's band edges weren't searched for again with spin–orbit coupling, so its gap with that may be too wide."]}, "run_times": {"this_property": ["Drawing of randomly displaced supercells: 4 s on 4 vCPUs (AMD EPYC).", "r²SCAN+rVV10 single point, 19 runs: from 42 s (216 atoms, 1 k-point) to 7.7 min (360 atoms, 1 k-point) on 16 vCPUs, summing to 74 min.", "r²SCAN+rVV10 single point, 5 runs (360 atoms): from 95 s (1 k-point) to 9.2 min (2 k-points) on 32 vCPUs, summing to 25 min.", "r²SCAN DFPT permittivity and Born charges with their ground state (72 atoms, 4 k-points, further k-points of its own for the field's response): 4.3 min on 16 vCPUs (Intel Xeon).", "phono3py and FourPhonon, phonon Boltzmann transport with three-phonon scattering and randomly sampled four-phonon processes, after a fit of force constants to given forces (72 atoms, 125 three-phonon q-points): 11 min on 16 vCPUs (Intel Xeon).", "Together these used 37 vCPU-hours."]}}